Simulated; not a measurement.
{"formula": "Sc4PdPt2", "space_group": "R-3m", "property": "surface energy and work function", "of": {"face": "(0 1 -1 2)", "terminations": ["Pd, with 2 Sc at 0.94 Å beneath it as cut", "2 Sc, with 2 Pt at 0.94 Å beneath it as cut"]}, "method": {"name": "r²SCAN on a slab", "program": "dft", "known_error": "In our r²SCAN tests, work functions were 0.2 eV too low on average and up to 0.7 (37 faces of 16 crystals), and five elements' mean surface energies within 21% of measurement; compounds' are untested."}, "notes": ["The surface stress is rough: in our test on one face of a metal, it went from 0.8 to 1.9 N/m with the mesh and the thickness.", "The cut breaks 16.5 Sc–Sc (3.18 to 3.33 Å), 11.0 Sc–Pd (2.84 to 2.85 Å), 11.0 Sc–Pt (2.79 to 2.84 Å) and 8.2 Pd–Pt (3.23 Å) bonds per nm², for the two new faces together.", "The slab's two sides differ, so its energy and stress are their means, and any pair of numbers is in the order of the terminations.", "The slab is bare and stoichiometric. A learned potential (PET-OMat) chose its cut and starting positions, from which r²SCAN relaxed it, with its middle held. A reconstruction may have been missed, and no other thickness was tried.", "The values leave out spin–orbit coupling."], "values": {"mean_surface_energy_J_per_m2": 1.31, "work_function_eV": [3.44, 2.8], "mean_tensile_surface_stress_averaged_over_directions_N_per_m": 2.1, "outer_atoms_move_out_from_slab_middle_A": [{"Pd": -0.35}, {"Sc": -0.06}]}, "structure": {"cell": {"a": 4.606, "c": 22.335}, "sites": [["Sc", "6c", 0, 0, 0.1275], ["Sc", "6c", 0, 0, 0.3781], ["Pd", "3a", 0, 0, 0], ["Pt", "6c", 0, 0, 0.2511]], "relaxed_in": "r²SCAN", "starting_structure": "a calculated one from the Alexandria database", "slab": {"atoms": 28, "thickness_A": 15.0, "surface_cell": {"a": 4.61, "b": 7.91, "gamma": 90.0}}}, "ground_state": {"method": "r²SCAN", "program": "dft", "energy_above_hull_meV_per_atom": 12, "magnetic_order": "none"}, "notes_on_the_results": {"notes": ["Another cut of this face gives 1.3 J/m²."]}, "run_times": {"this_property": ["The learned potential PET-OMat, first guess at the structure, which DFT may not use (7 atoms): 8 s on 4 vCPUs (Intel Xeon).", "The learned potential PET-OMat, screening and relaxations of candidate slabs, 3 runs (at most 112 atoms): from 38 s (1 face) to 2.7 min (14 faces) on 16 vCPUs (Intel Xeon), summing to 4.1 min.", "r²SCAN relaxation in a fixed cell, 4 runs (cell with vacuum): from 12 s (14 atoms, 64 k-points, 5 steps) to 90 s (28 atoms, 40 k-points, 4 steps) on 16 vCPUs, summing to 3.5 min.", "r²SCAN single point, 4 runs: from 39 s (14 atoms, 144 k-points, cell with vacuum) to 2.4 min (7 atoms, 1,512 k-points) on 4 vCPUs (Intel Xeon), summing to 6.5 min.", "r²SCAN single point, 4 runs: from 34 s (14 atoms, 756 k-points) to 2.8 min (28 atoms, 84 k-points, cell with vacuum) on 16 vCPUs, summing to 5.6 min.", "Together these used 4.0 vCPU-hours.", "These runs were for 4 cuts of its faces together."]}}